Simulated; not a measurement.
{"conductor": "NiSi (MnP type)", "space_group": "Pnma (62)", "shape": "a free-standing wire along [001]", "atoms_in_the_bare_cut's_repeat": "Ni42Si42", "nominal_diameter_nm_at_r²SCAN's_lattice": 1.51, "series": ["The wires of NiSi (MnP type) along [001]"], "about": "The ballistic conductance counts the channels that are open along the current, with the atoms at rest. It's the most that this perfect periodic structure could pass, with ideal contacts, and isn't a resistivity: a real line conducts far less once it's longer than a mean free path, and roughness can scatter its surface's states most.", "method": "Plane-wave PAW DFT in VASP, in r²SCAN, PBEsol and RPBE, at 450 eV, with the datasets Si and Ni, about 11 Å of vacuum and no dipole correction. The structure is r²SCAN's, and in PBEsol and RPBE it's scaled evenly to that method's own bulk volume, without being relaxed again. The self-consistent run, which gives the work function, has a Gaussian smearing of 0.06 eV, and k-points that span 60 Å or more. In its fixed potential we took the bands and their slopes at 36 k-points in r²SCAN, on a mesh that is 3 times as fine near the Fermi level. Our own script then continued each level linearly across its cell of that mesh, found the chemical potential at 300 K, and averaged the number of open channels over the electrons' energies. The bulk's values are calculated likewise, along the same direction. The nominal diameter and cross-section are those of a cylinder that holds the conductor's atoms at the bulk's mean volume for an atom. The excess energy is at 0 K, over as much of the bulk crystal as its atoms make. 1 fΩ m² is 10⁻¹⁵ Ω m², and one quantum is 77.5 µS.", "structure_found_by": "Of the round cuts of about this diameter through the crystal, we took the one that breaks the fewest bonds for its girth and keeps near the formula, by a count of bonds and not by DFT. It keeps r²SCAN's bulk lattice along its axis, in the shortest repeat. PBEsol relaxed all its atoms, both as cut and from a shaken start with no symmetry. The shaken one ended no lower, to within 20 meV, so r²SCAN then relaxed the other. Longer repeats and other packings weren't searched, so it needn't be the lowest form, and a real wire might reconstruct or break up. r²SCAN's relaxation has 0.1 eV of smearing, and k-points that span 40 Å or more. With those it also tried a start with parallel moments and one with mixed signs. No moment of 0.1 μB stayed that lowers the cell by 3 meV, so the final runs start with no spin.", "tests": "Our sums gave free electrons' exact conductance within 1% in one, two and three dimensions, but they can miscount at a node or a small gap, usually upwards, unless the mesh there is very fine. Several metals' bulk conductances are within about 1% of those that a second code, our DFT code, gave by another method, and CoSi's and CuAl2's within 3%. A finer mesh moved most tested bulks' by at most about 1%. In six wires, of Cu, Ru, Mo, NiAl, CoSi and NbAs, a cutoff of 600 eV, 5 Å more vacuum or denser k-points in the self-consistent run moved r²SCAN's conductance by at most 1.3%, its excess energy by 0.2% and its work function by 0.09 eV (2%). Two other settings matter more. ", "lab_check": "The conductance hasn't been checked against measurements. The work functions missed our check, on 24 clean faces of ten elements, in films of 1.5 nm or more, against Derry, Kern and Worth's recommended values (as arXiv:1902.07811 quotes them). On average r²SCAN's were 0.28 eV (5.9%) off, PBEsol's 0.20 eV (4.2%) and RPBE's 0.41 eV (8.7%), mostly too low, where our mark was 5%. Their changes between faces were 38 to 43% off, against a mark of 35%, though about 89% had the right sign.", "doubts": ["Some of these results are doubtful; see the notes after them."], "results": {"r²SCAN": {"ballistic_conductance_along": {"[001]": {"in_quanta_of_2e2_over_h": 4.8, "per_area_of_the_cross_section_per_fOhm_m2": 0.207, "the_bulk's_per_fOhm_m2": 0.502, "over_the_bulk's": 0.412, "quanta_with_the_chemical_potential_shifted_by_eV": {"-0.2": 5.01, "-0.1": 4.76, "+0.1": 4.76, "+0.2": 5.25}, "conductivity_over_the_bulk's_if_all_states_had_one_lifetime": 0.102}}, "density_of_states_at_the_chemical_potential_per_eV_and_atom_of_the_conductor": 0.347, "the_bulk's_density_of_states": 0.248, "work_function_eV": 4.63, "excess_energy_eV_per_atom": 0.399, "excess_energy_per_nominal_surface_J_m2": 2.03}, "PBEsol": {"lengths_scaled_by": 0.9976, "ballistic_conductance_along": {"[001]": {"in_quanta_of_2e2_over_h": 4.9, "per_area_of_the_cross_section_per_fOhm_m2": 0.213, "the_bulk's_per_fOhm_m2": 0.511, "over_the_bulk's": 0.416, "quanta_with_the_chemical_potential_shifted_by_eV": {"-0.2": 4.95, "-0.1": 4.96, "+0.1": 4.87, "+0.2": 5.44}, "conductivity_over_the_bulk's_if_all_states_had_one_lifetime": 0.104}}, "density_of_states_at_the_chemical_potential_per_eV_and_atom_of_the_conductor": 0.366, "the_bulk's_density_of_states": 0.258, "work_function_eV": 4.65, "excess_energy_eV_per_atom": 0.422, "excess_energy_per_nominal_surface_J_m2": 2.16}, "RPBE": {"lengths_scaled_by": 1.0158, "ballistic_conductance_along": {"[001]": {"in_quanta_of_2e2_over_h": 5.23, "per_area_of_the_cross_section_per_fOhm_m2": 0.219, "the_bulk's_per_fOhm_m2": 0.49, "over_the_bulk's": 0.447, "quanta_with_the_chemical_potential_shifted_by_eV": {"-0.2": 4.82, "-0.1": 5.23, "+0.1": 5.16, "+0.2": 6.06}, "conductivity_over_the_bulk's_if_all_states_had_one_lifetime": 0.114}}, "density_of_states_at_the_chemical_potential_per_eV_and_atom_of_the_conductor": 0.407, "the_bulk's_density_of_states": 0.276, "work_function_eV": 4.48, "excess_energy_eV_per_atom": 0.331, "excess_energy_per_nominal_surface_J_m2": 1.63}}, "agreement_on_the_conductance_per_area": {"[001]": {"range_across_methods_as_percent_of_their_mean": 6, "it_is": "below the bulk's in every method"}}, "inside_the_wire": {"about": "In r²SCAN. The shares of the conductance along [001] weigh each state by its projections on the atoms' spheres, which favour d orbitals.", "a_bond_joins_atoms_of_the_ideal_cut_within_A": 2.72, "percent_of_the_bulk's_bonds_lost": 16, "mean_change_in_a_bond's_length_percent": 0.4, "widest_distance_across_between_nuclei_A": 14.2, "percent_of_atoms_that_lost_a_bond": 46, "percent_of_the_conductance_on_those": 58}, "structure_in_r²SCAN": {"repeat_A": [[5.5713, 0.0, 0.0]], "currents'_directions": {"[001]": [1.0, 0.0, 0.0]}, "atoms_A": [["Si", 2.275, 6.45, 10.854], ["Ni", 4.482, 6.45, 11.676], ["Ni", 3.83, 6.45, 9.181], ["Si", 5.07, 8.144, 10.14], ["Si", 5.07, 4.756, 10.141], ["Ni", 0.997, 8.127, 11.821], ["Ni", 0.998, 4.774, 11.822], ["Ni", 1.733, 8.073, 9.293], ["Ni", 1.733, 4.827, 9.294], ["Si", 3.17, 8.073, 12.591], ["Si", 3.17, 4.828, 12.592], ["Si", 0.383, 6.451, 13.416], ["Si", 0.461, 6.45, 8.292], ["Si", 2.294, 9.805, 10.85], ["Si", 2.294, 3.095, 10.851], ["Ni", 3.773, 6.451, 14.267], ["Ni", 4.47, 9.857, 11.701], ["Ni", 4.47, 3.044, 11.701], ["Si", 3.2, 8.082, 7.575], ["Si", 3.2, 4.817, 7.576], ["Ni", 3.817, 9.78, 9.155], ["Ni", 3.818, 3.12, 9.157], ["Ni", 1.648, 8.096, 14.35], ["Ni", 1.648, 4.804, 14.351], ["Si", 0.298, 9.731, 13.473], ["Si", 0.298, 3.169, 13.474], ["Si", 0.431, 9.619, 8.298], ["Si", 0.431, 3.281, 8.299], ["Ni", 4.524, 6.449, 6.671], ["Ni", 1.032, 8.108, 6.694], ["Ni", 1.033, 4.791, 6.695], ["Si", 5.057, 8.062, 15.291], ["Si", 5.056, 4.839, 15.29], ["Ni", 3.686, 9.531, 14.132], ["Ni", 3.686, 3.369, 14.132], ["Si", 2.306, 6.451, 16.006], ["Si", 5.238, 1.475, 10.057], ["Si", 5.238, 11.425, 10.056], ["Ni", 1.052, 1.487, 11.902], ["Ni", 1.051, 11.414, 11.902], ["Si", 2.352, 6.449, 5.784], ["Ni", 1.698, 1.616, 9.126], ["Ni", 1.698, 11.284, 9.124], ["Si", 3.194, 1.387, 12.97], ["Si", 3.194, 11.513, 12.969], ["Ni", 4.513, 9.617, 6.63], ["Ni", 4.513, 3.283, 6.631], ["Ni", 4.602, 6.451, 16.916], ["Si", 3.044, 1.656, 7.249], ["Si", 3.043, 11.245, 7.248], ["Si", 2.723, 9.77, 16.127], ["Si", 2.723, 3.132, 16.127], ["Ni", 1.608, 1.737, 14.554], ["Ni", 1.608, 11.164, 14.553], ["Si", 4.994, 8.138, 4.961], ["Si", 4.995, 4.761, 4.961], ["Si", 2.634, 9.388, 5.36], ["Si", 2.635, 3.509, 5.361], ["Ni", 1.145, 8.224, 16.841], ["Ni", 1.145, 4.677, 16.84], ["Ni", 1.124, 2.179, 6.378], ["Ni", 1.124, 10.72, 6.377], ["Si", 6.142, 2.402, 16.592], ["Si", 6.142, 10.499, 16.592], ["Si", 2.473, 12.738, 10.761], ["Si", 2.474, 0.161, 10.763], ["Ni", 4.501, 12.744, 11.665], ["Ni", 4.502, 0.156, 11.666], ["Ni", 4.499, 9.186, 17.225], ["Ni", 4.5, 3.715, 17.225], ["Ni", 3.814, 6.449, 4.134], ["Ni", 3.745, 12.567, 8.938], ["Ni", 3.745, 0.334, 8.939], ["Ni", 1.544, 7.768, 4.202], ["Ni", 1.545, 5.127, 4.203], ["Si", 3.037, 7.733, 18.101], ["Si", 3.037, 5.168, 18.101], ["Si", -0.074, 12.504, 13.628], ["Si", -0.073, 0.396, 13.629], ["Si", -0.193, 12.04, 7.535], ["Si", -0.193, 0.859, 7.536], ["Ni", 4.578, 11.331, 15.296], ["Ni", 4.579, 1.568, 15.296], ["Si", 0.941, 6.451, 18.296]]}, "notes_on_the_results": {"doubts": ["An atom moved by 2.2 Å from the ideal cut, so this has partly rebuilt itself, and may no longer have the named faces or the crystal's packing."]}, "run_times": ["r²SCAN relaxation of a bulk crystal, in VASP, 2 runs (8 atoms): 88 to 351 s each on 16 vCPUs (AMD EPYC).", "r²SCAN bands of a bulk crystal, in VASP (8 atoms): 718 s on 32 vCPUs (AMD EPYC).", "PBEsol relaxation of a bulk crystal, in VASP, which ended unfinished (8 atoms): 273 s on 16 vCPUs (AMD EPYC).", "PBEsol relaxation of a bulk crystal, in VASP (8 atoms): 122 s on 16 vCPUs (AMD EPYC).", "PBEsol bands of a bulk crystal, in VASP (8 atoms): 364 s on 32 vCPUs (AMD EPYC).", "RPBE relaxation of a bulk crystal, in VASP, which ended unfinished (8 atoms): 314 s on 16 vCPUs (AMD EPYC).", "RPBE relaxation of a bulk crystal, in VASP (8 atoms): 87 s on 16 vCPUs (AMD EPYC).", "RPBE bands of a bulk crystal, in VASP (8 atoms): 421 s on 32 vCPUs (AMD EPYC).", "PBEsol relaxation of a wire, in VASP, which ended unfinished, 5 runs (84 atoms): 8,997 to 24,222 s each on 32 vCPUs (AMD EPYC, Intel Xeon).", "PBEsol relaxation of a wire, in VASP, 2 runs (84 atoms): 8,556 to 12,528 s each on 32 vCPUs (AMD EPYC).", "r²SCAN relaxation of a wire, in VASP (84 atoms): 8,835 s on 32 vCPUs (AMD EPYC).", "r²SCAN single point of a wire, in VASP, 2 runs (84 atoms): 4,199 to 15,646 s each on 32 vCPUs (AMD EPYC, Intel Xeon).", "r²SCAN bands of a wire, in VASP (84 atoms): 19,945 s on 32 vCPUs (Intel Xeon).", "r²SCAN single point of a bulk crystal, in VASP (8 atoms): 323 s on 16 vCPUs (AMD EPYC).", "PBEsol bands of a wire, in VASP (84 atoms): 9,208 s on 32 vCPUs (AMD EPYC).", "PBEsol single point of a bulk crystal, in VASP (8 atoms): 138 s on 16 vCPUs (AMD EPYC).", "RPBE bands of a wire, in VASP (84 atoms): 12,430 s on 32 vCPUs (AMD EPYC).", "RPBE single point of a bulk crystal, in VASP (8 atoms): 141 s on 16 vCPUs (AMD EPYC)."]}